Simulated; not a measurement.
{"formula": "CaPbGa4O8", "space_group": "Imm2", "property": "refractive index and optical absorption", "method": {"name": "r²SCAN by independent particles, moved to HSE06's gap, without excitons, local fields, phonons or spin–orbit coupling", "program": "dft", "known_error": "In our tests on 54 crystals with direct gaps over 1.2 eV, it missed the refractive index measured below the gap by 3% on average, while Abbe numbers were about a quarter too high, and absorption near the edge was often only half the measured."}, "notes": ["If p, d or f levels of Pb form a band edge, spin–orbit coupling mixes them, which can shrink the spread between polarisations.", "The onsets share the error of HSE06's gap. In our tests on 56 compounds of Tl, Pb or Bi, HSE06 without spin–orbit coupling missed the measured gap by 0.5 eV on average, and was usually too wide.", "Coordinates of k are in the reciprocal axes of the conventional cell.", "The remaining notes are on the crystal's structure and ground state.", "The gap in r²SCAN is typically 20 to 30% too narrow, by our tests.", "With spin–orbit coupling a gap in r²SCAN is usually too narrow, so it needn't be nearer the real one than the gap without."], "caution": "Some of these results are doubtful; see the notes after them.", "values": {"refractive_index_at_long_wavelengths": 1.9, "electronic_permittivity": 3.62, "refractive_index_at_589_nm": 1.95, "refractive_index_at_589_nm_by_polarisation": {"along a": 1.94, "along b": 1.97, "along c": 1.94}, "birefringence_at_long_wavelengths": 0.026, "birefringence_at_589_nm": 0.03, "abbe_number": 28, "onset_of_direct_absorption_at_1_per_μm_eV": 4.8, "onset_above_band_gap_eV": 0.0, "onset_of_direct_absorption_at_10_per_μm_eV": 5.01, "direct_absorption_at_589_nm_per_μm": 0, "efficiency_of_an_ideal_solar_cell_0.5_μm_thick_by_direct_absorption_percent": 0.0}, "structure": {"cell": {"a": 8.076, "b": 9.166, "c": 5.16}, "sites": [["Ca", "2a", 0, 0, 0], ["Pb", "2b", 0, 0.5, 0.4796], ["Ga", "8e", 0.2121, 0.1674, 0.472], ["O", "4c", 0.3109, 0, 0.341], ["O", "4d", 0, 0.1688, 0.3453], ["O", "8e", 0.2054, 0.1639, 0.8281]], "relaxed_in": "r²SCAN", "starting_structure": "a calculated one, made by putting other elements into a structure from the Materials Project or the Crystallography Open Database and relaxing it with the learned potential PET-OMat"}, "ground_state": {"method": "r²SCAN", "program": "dft", "energy_above_hull_meV_per_atom": 19, "magnetic_order": "none"}, "notes_on_the_results": {"notes": ["Every transition is moved up by 0.87 eV, which makes the least direct gap 4.80 eV, as in HSE06. That is also its band gap.", "The transition across r²SCAN's least direct gap, at the zone-boundary point k = (0.5, 0.5, 0), is allowed: its Kane energy 2|p|²/m is 1.44 eV, as a mean over polarisations (2.5 along a, 1.9 along b and 0.00 along c).", "Some polarisation reaches 1 per μm at 4.80 eV, and at 5.00 eV all of them do, a spread of 0.20 eV. By axis, it is first reached at 4.80 eV along a, 4.80 eV along b and 5.00 eV along c.", "Up to 12 eV, the mean ε₂, smoothed by 0.1 eV, has peaks of 4.2 at 5.3 eV, 3.5 at 6.1 eV and 3.5 at 6.6 eV.", "Spin–orbit coupling, which is left out, narrows the least direct gap by 0.34 eV, and may move the onsets by as much."]}, "run_times": {"this_property": ["HSE06 single point with band energies (14 atoms, 32 k-points, bands at 1 k-point): 23 s on 16 vCPUs (Intel Xeon).", "r²SCAN single point with independent-particle optics (14 atoms, 96 k-points, 48-point k-mesh for the optics, 109 bands, k·p interpolation between the k-points): 63 s on 4 vCPUs (Intel Xeon).", "r²SCAN single point with independent-particle optics (14 atoms, 96 k-points, 1 k-point for the optics, 30 empty bands): 43 s on 4 vCPUs (Intel Xeon).", "Together these used 13 vCPU-minutes."]}}